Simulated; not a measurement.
{"series": "Loss of OH from Sn(OH)ₙCl₄₋ₙ as a radical, in the gas", "what_changes": "the number of OH ligands, n", "about": "These values are gathered from the members' own records, and the series may have further members that aren't given here. A pair of members is compared in the methods that have both. The methods disagree on it if two put it in opposite orders, each by more than any stated margin, and it's otherwise too close to tell if one is within that margin. Signs are counted likewise. A percentage is null where the mean size is within the margin. Agreement between methods doesn't show that they're right.", "quantities": [{"quantity": "the reaction's enthalpy at 298 K, in kJ/mol", "methods_and_checks": ["Single points, in Gaussian bases, on PBE0-D3(BJ) structures, with shared vibrational and spin–orbit terms. CCSD(T) is in a triple-zeta basis, with MP2's correction to quadruple zeta. A member may never have been made. The check that follows covers only the members that are marked as within it. On 36 measured main-group bond enthalpies (nearly all to H, halogens or alkyls, and none of them to Ga or In), ωB97M-V is off by a mean of 10 kJ/mol (3.1%), and passes the marks that were set beforehand."], "members": [{"member": "SnCl3(OH)", "ωB97M-V": 353.8, "PBE0-D3(BJ)": 338.8, "r²SCAN-D4": 338.6, "ωB97M(2)": 364.2, "CCSD(T)": 359.9}, {"member": "SnCl2(OH)2", "ωB97M-V": 357.7, "PBE0-D3(BJ)": 343.7, "r²SCAN-D4": 342.2, "ωB97M(2)": 367.3, "CCSD(T)": 364.8}, {"member": "SnCl(OH)3", "ωB97M-V": 362.1, "PBE0-D3(BJ)": 347.4, "r²SCAN-D4": 344.2, "ωB97M(2)": 371.0, "CCSD(T)": 370.1}, {"member": "Sn(OH)4", "ωB97M-V": 368.4, "PBE0-D3(BJ)": 354.4, "r²SCAN-D4": 350.7, "ωB97M(2)": 377.0, "CCSD(T)": 377.7}], "agreement": {"margin": 4.0, "all methods": {"on_each_member's_sign": {"agree": 4, "disagree": 0}, "on_each_pair's_order": {"agree": 4, "disagree": 0, "too_close_to_tell": 2}}, "PBE0-D3(BJ) against ωB97M-V": {"on_each_member's_sign": {"agree": 4, "disagree": 0}, "on_each_pair's_order": {"agree": 4, "disagree": 0, "too_close_to_tell": 2}, "mean_difference": -14.4, "mean_absolute_difference_as_percent_of_the_mean_size": 4.0, "mean_absolute_difference_in_changes_between_members_as_percent_of_their_mean_size": 7.7}, "r²SCAN-D4 against ωB97M-V": {"on_each_member's_sign": {"agree": 4, "disagree": 0}, "on_each_pair's_order": {"agree": 4, "disagree": 0, "too_close_to_tell": 2}, "mean_difference": -16.6, "mean_absolute_difference_as_percent_of_the_mean_size": 4.6, "mean_absolute_difference_in_changes_between_members_as_percent_of_their_mean_size": 21.4}, "ωB97M(2) against ωB97M-V": {"on_each_member's_sign": {"agree": 4, "disagree": 0}, "on_each_pair's_order": {"agree": 4, "disagree": 0, "too_close_to_tell": 2}, "mean_difference": 9.38, "mean_absolute_difference_as_percent_of_the_mean_size": 2.6, "mean_absolute_difference_in_changes_between_members_as_percent_of_their_mean_size": 12.7}, "CCSD(T) against ωB97M-V": {"on_each_member's_sign": {"agree": 4, "disagree": 0}, "on_each_pair's_order": {"agree": 5, "disagree": 0, "too_close_to_tell": 1}, "mean_difference": 7.62, "mean_absolute_difference_as_percent_of_the_mean_size": 2.1, "mean_absolute_difference_in_changes_between_members_as_percent_of_their_mean_size": 21.8}}}, {"quantity": "the length of the bond that breaks, in Å", "methods_and_checks": ["Relaxed in PBE0-D3(BJ), in the DFT code. On 33 measured gas-phase bond lengths, PBE0-D3(BJ) is off by a mean of 0.009 Å (0.5%), and passes the marks that were set beforehand."], "members": [{"member": "SnCl3(OH)", "PBE0-D3(BJ)": 1.935}, {"member": "SnCl2(OH)2", "PBE0-D3(BJ)": 1.933}, {"member": "SnCl(OH)3", "PBE0-D3(BJ)": 1.942}, {"member": "Sn(OH)4", "PBE0-D3(BJ)": 1.945}]}]}